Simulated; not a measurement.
{"formula": "MgMnAs2O7", "space_group": "P2_1/c", "property": "orbital make-up of the electronic states", "method": {"name": "r²SCAN+U (U = 1.7 eV on Mn), with Löwdin's projections of the states", "program": "our DFT code", "known_error": "In our tests on eleven compounds of Cr to Ni, VASP's U, which acts on other orbitals than our DFT code's, gave the d states 1 to 9 points more of the valence edge, in one made the lowest empty state another band's, and moved the d states' centre up by up to 0.4 eV and the anion's p down by up to 0.6 in the five where those were compared, while another choice of orbitals often changes a share by 10 to 60% of itself."}, "notes": ["Our DFT code projects the states on free atoms' orbitals, made orthogonal by Löwdin's method, and our own script averages over energy, so counts and shares are approximate.", "A shell's centre is the mean energy of the middle 80% of its filled states, over all its element's atoms, and its marks are the means around their 10% and 90% points. Its count includes its share of the bonds, so a formally empty shell has one too.", "What a shell has below the lowest energy that is counted, as in the 2s bands of N, O and F, is left out, so its count can be short.", "Energies are from the valence-band top, and states are counted down to −12 eV, or −17 for As 4s. A shell may have gaps between its marks, so its centre is a mean and needn't be a level. Weight in a distant band can pull a mark far out, and the centre too.", "The U lowers the filled states of the shell that it acts on and raises the empty ones, so these figures depend on its size.", "The shares of the highest filled and the lowest empty state are means over any states that are degenerate with them. Those within 0.3 eV can differ, since a flatter band nearby can outweigh that state.", "The remaining notes are on the crystal's structure and ground state.", "In our tests on oxides of divalent Mn or Ni, the gap in r²SCAN with a U was mostly too narrow, by up to 1.8 eV.", "r²SCAN+U can choose the wrong magnetic order, or give one to a crystal that really has none."], "caution": "Some of these results are doubtful; see the notes after them.", "values": {"filled_shells": {"Mn 3d": {"electrons_per_atom": 5.1, "centre_eV": -2.17, "lower_mark_eV": -4.6, "upper_mark_eV": -0.4}, "As 4s": {"electrons_per_atom": 0.5, "centre_eV": -9.95, "lower_mark_eV": -11.4, "upper_mark_eV": -7.2}, "As 4p": {"electrons_per_atom": 1.2, "centre_eV": -6.15, "lower_mark_eV": -8.6, "upper_mark_eV": -3.7}, "O 2p": {"electrons_per_atom": 5.1, "centre_eV": -3.76, "lower_mark_eV": -7.3, "upper_mark_eV": -1.8}}, "shares_within_0.3_eV_of_the_valence_band_top_percent": {"Mn 3d": 55, "O 2p": 40, "As 4p": 1, "the rest": 4}, "shares_within_0.3_eV_of_the_conduction_band_bottom_percent": {"As 4s": 26, "O 2p": 18, "As 4p": 1, "Mn 3d": 1, "the rest": 55}, "shares_of_the_highest_filled_state_percent": {"Mn 3d": 52, "O 2p": 43, "As 4p": 1, "the rest": 3}, "shares_of_the_lowest_empty_state_percent": {"As 4s": 25, "O 2p": 15, "As 4p": 1, "the rest": 59}}, "structure": {"cell": {"a": 7.269, "b": 8.67, "c": 9.561, "beta": 116.76}, "sites": [["Mg", "4e", 0.2413, 0.0632, 0.122], ["Mn", "4e", 0.2588, 0.0556, 0.6254], ["As", "4e", 0.0226, 0.7387, 0.7151], ["As", "4e", 0.4793, 0.7449, 0.0393], ["O", "4e", 0.0048, 0.5814, 0.6087], ["O", "4e", 0.1462, 0.2472, 0.71], ["O", "4e", 0.0355, 0.5985, 0.126], ["O", "4e", 0.2486, 0.6963, 0.8808], ["O", "4e", 0.3561, 0.2539, 0.5393], ["O", "4e", 0.4571, 0.5921, 0.6226], ["O", "4e", 0.4933, 0.0876, 0.3507]], "relaxed_in": "r²SCAN+U (U = 1.7 eV on Mn)", "starting_structure": "a calculated one from the Materials Project"}, "ground_state": {"method": "r²SCAN+U", "program": "our DFT code", "energy_above_hull_meV_per_atom": 0, "magnetic_order": "antiferromagnetic"}, "notes_on_the_results": {"notes": ["The rest of the states lies in shells that aren't named, such as most elements' outer s, or in no orbital, as between the atoms. At the conduction-band bottom it is so large that the named shells are a poor description. Most metals' empty p shells aren't projected on, so their neighbours' counts and shares take in part of that weight.", "The remaining notes are on the crystal's structure and ground state.", "The crystal's relaxation moved far from the starting structure."]}, "run_times": {"this_property": ["Our DFT code, r²SCAN+U single point with density of states (44 atoms, 36 k-points, 392-point k-mesh for the density of states, spin-polarised): 6.7 min on 16 vCPUs (AMD EPYC)."]}}